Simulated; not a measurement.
{"subject": "A step of wet etching: the Si–N bond of Si(NH₂)₂(OH)–N(SiH₃)₂, attacked in water by H₃O⁺ (hydrolysis), with 3 further water molecules", "context": "The cluster is a free molecule that stands for one site of silicon nitride, with no lattice to hold it. The etchant is met in acid baths. Clusters and etchants are crossed systematically, so this needn't be a workable etch, and one step's rate isn't a film's etch rate.", "cluster_smiles": "N[Si:1](N)(O)[N:2]([SiH3])[SiH3]", "etchant_smiles": "[OH3+:3]", "numbered_atoms": "1 is the centre, 2 leaves it, and 3 or an atom like it attacks. Protons on N, O, S and halogens are free to move, so the names are of the starting forms.", "total_charge": 1, "method": {"search": "A learned potential (OrbMol-v2), with a correction for the solvent that we fitted to DFT, searched at random for the complexes, intermediates and saddles, with protons passing directly or by way of the other molecules. It kept only paths on which the named etchant breaks the named bond, though a water may bind the centre too, and which leave the cluster's other bonds whole. So an attack by another of the molecules, on another bond or on a capping group may be faster. Most of that search ran on a quicker network that we taught to copy the potential, which then refined the lowest. All structures are closed shells, so no path by way of radicals, or of the solid's own electrons and holes, was searched.", "structures_and_vibrations": "B3LYP-D4 in PySCF, in a C-PCM continuum of water with SMD's radii (but at least 2 Å for metals), then converged the lowest candidates, followed each saddle downhill to both its ends by relaxations in short steps, and gave the vibrations, by differences of its forces. Its basis is def2-SVP on H to F, and def2-TZVP on heavier atoms without the main groups' f functions, with diffuse functions on N, chalcogens and halogens. Every structure, vibration and energy here is from DFT or beyond. ", "energies": "Final energies are single points by PySCF, in the def2-TZVPD basis with density fitting, in SMD's continuum of water at 25 °C, with SMD18's radii for Br and I and at least 2 Å for each metal. Elements past Kr have def2's scalar-relativistic core potentials, and there is no other relativity, no spin–orbit coupling and no counterpoise correction. The second continuum is C-PCM, with 1.2 times the van der Waals radii (1.32 Å for H, and at least 2.4 Å for metals) and no surface tensions. The values in a vacuum are on the same structures. There most ions with two or more negative charges don't bind their last electrons, which only the basis holds in. CCSD(T) is a composite estimate of its basis limit in a vacuum, with ωB97M-V's solvation energy added: Hartree–Fock in quadruple zeta, MP2's correlation extrapolated from triple and quadruple zeta (both by PySCF), and Psi4's DLPNO-CCSD(T) less its local MP2 in triple zeta, with its normal cut-offs, but for a tight one on pairs and looser ones on triples. The bases are jun-cc-pV(n+d)Z for H, B to F and Al to Cl, cc-pwCVnZ for the d block, and aug-cc-pwCVnZ less its highest diffuse shell for the heavier p block, with core potentials from Cu on. The d block's outer cores and the heavier p block's d shells are correlated, and other cores are frozen. On 14 small reactions of ours, the local approximation was 0.014 eV (0.6% of their mean size) from canonical CCSD(T) on average, and at most 0.04 eV (3%), and bound every complex a little too weakly.", "charges_and_bond_orders": "Charges, Wiberg's bond orders (both in intrinsic atomic orbitals) and frontier levels are ωB97M-V's in SMD. Atoms are numbered by their lines in that point's own structure, and angles are in degrees.", "free_energies": "A free energy adds to each method's energy the zero-point and thermal terms of a rigid rotor and harmonic oscillator, with Grimme's free-rotor entropy for soft modes, at 1 mol/L. Each state is the lowest arrangement that was found for it, with no symmetry number or entropy of conformers, so values are for one bond. Changes of conformer and of hydrogen bonds, the moves of protons away from an intermediate's centre or within the reactants' and products' complexes, and a metal's uptake of water are all taken to be fast.", "barriers_and_rates": "The barrier is the largest rise in free energy along the path, from the separate reactants, their complex, or any intermediate that is reached before that rise's top. B3LYP-D4, with estimated thermal terms, judges which minima off the path are so reached. But where such a minimum seemed deep enough to raise the barrier, and its way in lay within about 30 kJ/mol of that top, ωB97M-V at 25 °C settles it for all methods. Every method's barrier is along the path that is lowest by ωB97M-V, which needn't be its own lowest. Rates are Eyring's, with no tunnelling or recrossing. The continuum is that of pure water at 25 °C at every temperature, which is a rough stand-in for a hot or concentrated bath, and its own entropy is counted in the energy. Bringing molecules together costs a gas's entropy here, so a barrier from the separate reactants probably grows too fast with temperature, by roughly 15 kJ/mol in 100 K, and these rates give no reliable activation energy."}, "known_errors": "These calculations missed their check against measurements, in every method. On 31 measured rates of molecules in water, ωB97M-V's barriers are 13 kJ/mol (17%) off on average, which is over a hundredfold in rate. It orders 49 of 53 clearly different pairs of molecules' rates rightly, but its differences are about as far off as the measured ones are large. Against 19 etch rates of Si, Ge and their compounds, each taken as one site's barrier, it's 27 kJ/mol (30%) off, and orders only 16 of 21 clear pairs rightly, so it doesn't predict selectivities. Its 22 activation energies are 30 kJ/mol (51%) too low on average. No molecule tested an oxidation, fluoride's attack on Si, or any bond of Si or Ge but Si–O, and nothing tested HfO₂, ZrO₂, a low-k film or any III–V compound but AlN. For Si–N bonds, ωB97M-V's barriers are 38 kJ/mol (40%) too low on average against six etch rates of silicon nitride, and they wrongly make it faster than silica in dilute HF. Water's own path also runs in such a bath, so a barrier above water's doesn't mean that this etchant slows the step. In our own tests, three new searches in place of the one, with an earlier and less thorough way of following them up, moved 102 barriers by 4 kJ/mol (6%) on average, 13 of them by over 10, and by at most 26. Converging and vibrating the structures again in a triple-zeta basis on every atom moved 21 smaller cases' barriers by 1.2 kJ/mol (1.4%) on average, and by at most 4. The forces leave out the grid's response. Adding it, on a finer grid, moved 34 structures' free energies by 0.3 kJ/mol on average (0.4% of a typical barrier), and by at most 3.", "separate_reactants": {"about": "The zero of every level is the cluster alone at 1 mol/L, and the etchant together with its waters at 1 mol/L, each in the continuum.", "cluster": {"centre": "Si2", "centre's_charge": 1.79, "centre's_neighbours": [{"atoms": "Si2–N5", "group": "N(Si)(Si), which leaves", "length_ang": 1.739, "bond_order": 0.7, "charge": -1.34, "hydrogen_bonds_accepted": 0}, {"atoms": "Si2–N1", "group": "NH₂", "length_ang": 1.707, "bond_order": 0.82, "charge": -1.05, "hydrogen_bonds_accepted": 0, "angle_from_the_leaving_atom": 119}, {"atoms": "Si2–N3", "group": "NH₂", "length_ang": 1.704, "bond_order": 0.83, "charge": -1.05, "hydrogen_bonds_accepted": 0, "angle_from_the_leaving_atom": 107}, {"atoms": "Si2–O4", "group": "OH", "length_ang": 1.661, "bond_order": 0.71, "charge": -0.91, "hydrogen_bonds_accepted": 0, "angle_from_the_leaving_atom": 101}], "highest_filled_eV": -9.498, "lowest_empty_eV": 0.801}, "etchant_with_its_waters": {"molecules": "H₃O⁺ + 3 H₂O", "highest_filled_eV": -12.24, "imaginary_modes_counted_as_real_per_cm": ["30i"]}}, "mechanism": "associative: the centre takes a new group, and the bond breaks afterwards", "lowest_path_found": [{"point": "the reactants' complex", "molecules": "Si₃H₁₂N₃O⁺ + 4 H₂O", "free_energy_at_25_C_kJ_per_mol": {"ωB97M-V": -10.9, "PBE0-D3(BJ)": -17.6, "r²SCAN-D4": -12.3, "LC-ωPBE-D3(BJ)": -12.1, "CCSD(T)": -11.5, "ωB97M-V in C-PCM": -15.7}, "energy_without_thermal_terms_by_ωB97M-V_kJ_per_mol": -82.6, "centre": "Si2", "centre's_charge": 1.81, "centre's_neighbours": [{"atoms": "Si2–N5", "group": "N(Si)(Si), which leaves", "length_ang": 1.708, "bond_order": 0.79, "charge": -1.33, "hydrogen_bonds_accepted": 0}, {"atoms": "Si2–N1", "group": "NH₃", "length_ang": 1.828, "bond_order": 0.56, "charge": -0.81, "hydrogen_bonds_accepted": 0, "angle_from_the_leaving_atom": 110}, {"atoms": "Si2–N3", "group": "NH₂", "length_ang": 1.688, "bond_order": 0.87, "charge": -1.04, "hydrogen_bonds_accepted": 0, "angle_from_the_leaving_atom": 111}, {"atoms": "Si2–O4", "group": "OH", "length_ang": 1.621, "bond_order": 0.8, "charge": -0.91, "hydrogen_bonds_accepted": 0, "angle_from_the_leaving_atom": 107}]}, {"point": "saddle 1", "what": "Between the two ends of its descents, Si2–O11 forms.", "unstable_mode_per_cm": "55i", "that_mode_mostly_changes": ["Si2–O11"], "free_energy_at_25_C_kJ_per_mol": {"ωB97M-V": 5.9, "PBE0-D3(BJ)": 4.9, "r²SCAN-D4": 4.9, "LC-ωPBE-D3(BJ)": 6.5, "CCSD(T)": 8.5, "ωB97M-V in C-PCM": 1.7}, "energy_without_thermal_terms_by_ωB97M-V_kJ_per_mol": -72.0, "centre": "Si2", "centre's_charge": 1.79, "centre's_neighbours": [{"atoms": "Si2–N5", "group": "N(Si)(Si), which leaves", "length_ang": 1.713, "bond_order": 0.77, "charge": -1.33, "hydrogen_bonds_accepted": 0}, {"atoms": "Si2–N1", "group": "NH₂", "length_ang": 1.709, "bond_order": 0.82, "charge": -1.0, "hydrogen_bonds_accepted": 1, "angle_from_the_leaving_atom": 117}, {"atoms": "Si2–N3", "group": "NH₃", "length_ang": 1.853, "bond_order": 0.54, "charge": -0.78, "hydrogen_bonds_accepted": 0, "angle_from_the_leaving_atom": 105}, {"atoms": "Si2–O4", "group": "OH", "length_ang": 1.635, "bond_order": 0.78, "charge": -0.88, "hydrogen_bonds_accepted": 0, "angle_from_the_leaving_atom": 114}, {"atoms": "Si2–O11", "group": "OH₂", "length_ang": 2.55, "bond_order": 0.13, "charge": -0.77, "hydrogen_bonds_accepted": 0, "angle_from_the_leaving_atom": 86}]}, {"point": "intermediate 1", "what": "an adduct", "molecules": "Si₃H₁₄N₃O₂⁺ + 3 H₂O", "free_energy_at_25_C_kJ_per_mol": {"ωB97M-V": -10.5, "PBE0-D3(BJ)": -14.0, "r²SCAN-D4": -13.8, "LC-ωPBE-D3(BJ)": -15.2, "CCSD(T)": -8.4, "ωB97M-V in C-PCM": -12.2}, "energy_without_thermal_terms_by_ωB97M-V_kJ_per_mol": -89.3, "centre": "Si2", "centre's_charge": 1.76, "centre's_neighbours": [{"atoms": "Si2–N5", "group": "N(Si)(Si), which leaves", "length_ang": 1.747, "bond_order": 0.69, "charge": -1.34, "hydrogen_bonds_accepted": 0}, {"atoms": "Si2–N1", "group": "NH₂", "length_ang": 1.725, "bond_order": 0.8, "charge": -1.0, "hydrogen_bonds_accepted": 1, "angle_from_the_leaving_atom": 119}, {"atoms": "Si2–N3", "group": "NH₃", "length_ang": 1.97, "bond_order": 0.44, "charge": -0.76, "hydrogen_bonds_accepted": 0, "angle_from_the_leaving_atom": 94}, {"atoms": "Si2–O4", "group": "OH", "length_ang": 1.663, "bond_order": 0.74, "charge": -0.89, "hydrogen_bonds_accepted": 0, "angle_from_the_leaving_atom": 116}, {"atoms": "Si2–O11", "group": "OH₂", "length_ang": 1.887, "bond_order": 0.42, "charge": -0.72, "hydrogen_bonds_accepted": 0, "angle_from_the_leaving_atom": 92}], "imaginary_modes_counted_as_real_per_cm": ["3i"]}, {"point": "saddle 2", "what": "Between the two ends of its descents, H25 moves from O8 to N1, H29 moves from O10 to O8 and H30 moves from O11 to O10.", "unstable_mode_per_cm": "370i", "that_mode_mostly_changes": ["O8–H29", "O10–H29"], "free_energy_at_25_C_kJ_per_mol": {"ωB97M-V": 15.8, "PBE0-D3(BJ)": 5.2, "r²SCAN-D4": 0.2, "LC-ωPBE-D3(BJ)": 9.9, "CCSD(T)": 21.1, "ωB97M-V in C-PCM": 15.4}, "energy_without_thermal_terms_by_ωB97M-V_kJ_per_mol": -67.2, "centre": "Si2", "centre's_charge": 1.75, "centre's_neighbours": [{"atoms": "Si2–N5", "group": "N(Si)(Si), which leaves", "length_ang": 1.756, "bond_order": 0.69, "charge": -1.33, "hydrogen_bonds_accepted": 0}, {"atoms": "Si2–N1", "group": "NH₂", "length_ang": 1.742, "bond_order": 0.78, "charge": -0.99, "hydrogen_bonds_accepted": 1, "angle_from_the_leaving_atom": 124}, {"atoms": "Si2–N3", "group": "NH₃", "length_ang": 2.028, "bond_order": 0.4, "charge": -0.76, "hydrogen_bonds_accepted": 0, "angle_from_the_leaving_atom": 91}, {"atoms": "Si2–O4", "group": "OH", "length_ang": 1.691, "bond_order": 0.68, "charge": -0.87, "hydrogen_bonds_accepted": 1, "angle_from_the_leaving_atom": 112}, {"atoms": "Si2–O11", "group": "OH", "length_ang": 1.779, "bond_order": 0.55, "charge": -0.86, "hydrogen_bonds_accepted": 1, "angle_from_the_leaving_atom": 97}], "other_changing_bonds": [{"atoms": "O8–H29", "length_ang": 1.3, "bond_order": 0.35}, {"atoms": "O10–H29", "length_ang": 1.141, "bond_order": 0.49}, {"atoms": "O10–H30", "length_ang": 1.041, "bond_order": 0.63}, {"atoms": "O11–H30", "length_ang": 1.509, "bond_order": 0.2}]}, {"point": "intermediate 2", "what": "an adduct", "molecules": "Si₃H₁₄N₃O₂⁺ + 3 H₂O", "free_energy_at_25_C_kJ_per_mol": {"ωB97M-V": -63.0, "PBE0-D3(BJ)": -63.1, "r²SCAN-D4": -66.4, "LC-ωPBE-D3(BJ)": -65.1, "CCSD(T)": -65.2, "ωB97M-V in C-PCM": -62.9}, "energy_without_thermal_terms_by_ωB97M-V_kJ_per_mol": -151.2, "centre": "Si2", "centre's_charge": 1.79, "centre's_neighbours": [{"atoms": "Si2–N5", "group": "N(Si)(Si), which leaves", "length_ang": 1.755, "bond_order": 0.67, "charge": -1.35, "hydrogen_bonds_accepted": 0}, {"atoms": "Si2–N1", "group": "NH₃", "length_ang": 1.996, "bond_order": 0.43, "charge": -0.75, "hydrogen_bonds_accepted": 0, "angle_from_the_leaving_atom": 91}, {"atoms": "Si2–N3", "group": "NH₃", "length_ang": 1.965, "bond_order": 0.43, "charge": -0.75, "hydrogen_bonds_accepted": 0, "angle_from_the_leaving_atom": 92}, {"atoms": "Si2–O4", "group": "OH", "length_ang": 1.646, "bond_order": 0.77, "charge": -0.92, "hydrogen_bonds_accepted": 0, "angle_from_the_leaving_atom": 117}, {"atoms": "Si2–O9", "group": "OH", "length_ang": 1.646, "bond_order": 0.77, "charge": -0.92, "hydrogen_bonds_accepted": 0, "angle_from_the_leaving_atom": 117}]}, {"point": "saddle 3", "what": "Between the two ends of its descents, Si2–O11 forms.", "unstable_mode_per_cm": "82i", "that_mode_mostly_changes": ["Si2–O11"], "free_energy_at_25_C_kJ_per_mol": {"ωB97M-V": -29.4, "PBE0-D3(BJ)": -25.1, "r²SCAN-D4": -30.6, "LC-ωPBE-D3(BJ)": -30.9, "CCSD(T)": -25.4, "ωB97M-V in C-PCM": -30.4}, "energy_without_thermal_terms_by_ωB97M-V_kJ_per_mol": -123.2, "centre": "Si2", "centre's_charge": 1.77, "centre's_neighbours": [{"atoms": "Si2–N5", "group": "N(Si)(Si), which leaves", "length_ang": 1.765, "bond_order": 0.67, "charge": -1.33, "hydrogen_bonds_accepted": 0}, {"atoms": "Si2–N1", "group": "NH₃", "length_ang": 1.943, "bond_order": 0.47, "charge": -0.74, "hydrogen_bonds_accepted": 0, "angle_from_the_leaving_atom": 97}, {"atoms": "Si2–N3", "group": "NH₃", "length_ang": 1.935, "bond_order": 0.47, "charge": -0.75, "hydrogen_bonds_accepted": 0, "angle_from_the_leaving_atom": 97}, {"atoms": "Si2–O4", "group": "OH", "length_ang": 1.692, "bond_order": 0.67, "charge": -0.9, "hydrogen_bonds_accepted": 0, "angle_from_the_leaving_atom": 101}, {"atoms": "Si2–O9", "group": "OH", "length_ang": 1.704, "bond_order": 0.64, "charge": -0.86, "hydrogen_bonds_accepted": 1, "angle_from_the_leaving_atom": 100}, {"atoms": "Si2–O11", "group": "OH₂", "length_ang": 2.419, "bond_order": 0.17, "charge": -0.75, "hydrogen_bonds_accepted": 0, "angle_from_the_leaving_atom": 178}]}, {"point": "intermediate 3", "what": "an adduct", "molecules": "Si₃H₁₆N₃O₃⁺ + 2 H₂O", "free_energy_at_25_C_kJ_per_mol": {"ωB97M-V": -33.7, "PBE0-D3(BJ)": -30.1, "r²SCAN-D4": -36.0, "LC-ωPBE-D3(BJ)": -36.9, "CCSD(T)": -29.1, "ωB97M-V in C-PCM": -34.9}, "energy_without_thermal_terms_by_ωB97M-V_kJ_per_mol": -130.5, "centre": "Si2", "centre's_charge": 1.75, "centre's_neighbours": [{"atoms": "Si2–N5", "group": "N(Si)(Si), which leaves", "length_ang": 1.797, "bond_order": 0.63, "charge": -1.33, "hydrogen_bonds_accepted": 0}, {"atoms": "Si2–N1", "group": "NH₃", "length_ang": 1.946, "bond_order": 0.46, "charge": -0.75, "hydrogen_bonds_accepted": 0, "angle_from_the_leaving_atom": 94}, {"atoms": "Si2–N3", "group": "NH₃", "length_ang": 1.954, "bond_order": 0.46, "charge": -0.74, "hydrogen_bonds_accepted": 0, "angle_from_the_leaving_atom": 93}, {"atoms": "Si2–O4", "group": "OH", "length_ang": 1.716, "bond_order": 0.63, "charge": -0.91, "hydrogen_bonds_accepted": 0, "angle_from_the_leaving_atom": 96}, {"atoms": "Si2–O9", "group": "OH", "length_ang": 1.728, "bond_order": 0.6, "charge": -0.87, "hydrogen_bonds_accepted": 1, "angle_from_the_leaving_atom": 95}, {"atoms": "Si2–O11", "group": "OH₂", "length_ang": 2.026, "bond_order": 0.34, "charge": -0.7, "hydrogen_bonds_accepted": 0, "angle_from_the_leaving_atom": 178}]}, {"point": "saddle 4", "what": "Between the two ends of its descents, H24 moves from O9 to O8, H29 moves from O10 to N5 and H30 moves from O8 to O10.", "unstable_mode_per_cm": "480i", "that_mode_mostly_changes": ["O8–H30", "O10–H30"], "free_energy_at_25_C_kJ_per_mol": {"ωB97M-V": 10.5, "PBE0-D3(BJ)": 5.4, "r²SCAN-D4": -5.4, "LC-ωPBE-D3(BJ)": 2.4, "CCSD(T)": 21.2, "ωB97M-V in C-PCM": 19.2}, "energy_without_thermal_terms_by_ωB97M-V_kJ_per_mol": -79.6, "centre": "Si2", "centre's_charge": 1.75, "centre's_neighbours": [{"atoms": "Si2–N5", "group": "N(Si)(Si), which leaves", "length_ang": 1.903, "bond_order": 0.54, "charge": -1.28, "hydrogen_bonds_accepted": 1}, {"atoms": "Si2–N1", "group": "NH₃", "length_ang": 1.979, "bond_order": 0.44, "charge": -0.74, "hydrogen_bonds_accepted": 0, "angle_from_the_leaving_atom": 91}, {"atoms": "Si2–N3", "group": "NH₃", "length_ang": 2.028, "bond_order": 0.4, "charge": -0.75, "hydrogen_bonds_accepted": 0, "angle_from_the_leaving_atom": 176}, {"atoms": "Si2–O4", "group": "OH", "length_ang": 1.745, "bond_order": 0.58, "charge": -0.92, "hydrogen_bonds_accepted": 0, "angle_from_the_leaving_atom": 92}, {"atoms": "Si2–O9", "group": "OH", "length_ang": 1.765, "bond_order": 0.55, "charge": -0.87, "hydrogen_bonds_accepted": 1, "angle_from_the_leaving_atom": 94}, {"atoms": "Si2–O11", "group": "OH", "length_ang": 1.735, "bond_order": 0.61, "charge": -0.93, "hydrogen_bonds_accepted": 0, "angle_from_the_leaving_atom": 96}], "other_changing_bonds": [{"atoms": "N5–H29", "length_ang": 1.642, "bond_order": 0.19}, {"atoms": "O8–H24", "length_ang": 1.026, "bond_order": 0.66}, {"atoms": "O8–H30", "length_ang": 1.257, "bond_order": 0.38}, {"atoms": "O9–H24", "length_ang": 1.541, "bond_order": 0.18}, {"atoms": "O10–H29", "length_ang": 1.044, "bond_order": 0.64}, {"atoms": "O10–H30", "length_ang": 1.164, "bond_order": 0.46}]}, {"point": "intermediate 4", "what": "an adduct", "molecules": "Si₃H₁₆N₃O₃⁺ + 2 H₂O", "free_energy_at_25_C_kJ_per_mol": {"ωB97M-V": -43.6, "PBE0-D3(BJ)": -38.6, "r²SCAN-D4": -44.1, "LC-ωPBE-D3(BJ)": -47.4, "CCSD(T)": -39.4, "ωB97M-V in C-PCM": -49.3}, "energy_without_thermal_terms_by_ωB97M-V_kJ_per_mol": -140.3, "centre": "Si2", "centre's_charge": 1.77, "centre's_neighbours": [{"atoms": "Si2–N5", "group": "NH(Si)(Si), which leaves", "length_ang": 2.023, "bond_order": 0.41, "charge": -1.09, "hydrogen_bonds_accepted": 0}, {"atoms": "Si2–N1", "group": "NH₃", "length_ang": 1.959, "bond_order": 0.46, "charge": -0.75, "hydrogen_bonds_accepted": 0, "angle_from_the_leaving_atom": 89}, {"atoms": "Si2–N3", "group": "NH₃", "length_ang": 1.974, "bond_order": 0.44, "charge": -0.75, "hydrogen_bonds_accepted": 0, "angle_from_the_leaving_atom": 176}, {"atoms": "Si2–O4", "group": "OH", "length_ang": 1.731, "bond_order": 0.6, "charge": -0.91, "hydrogen_bonds_accepted": 0, "angle_from_the_leaving_atom": 89}, {"atoms": "Si2–O9", "group": "OH", "length_ang": 1.722, "bond_order": 0.62, "charge": -0.92, "hydrogen_bonds_accepted": 0, "angle_from_the_leaving_atom": 91}, {"atoms": "Si2–O11", "group": "OH", "length_ang": 1.735, "bond_order": 0.59, "charge": -0.89, "hydrogen_bonds_accepted": 1, "angle_from_the_leaving_atom": 91}]}, {"point": "saddle 5", "what": "Between the two ends of its descents, Si2–N5 breaks.", "unstable_mode_per_cm": "90i", "that_mode_mostly_changes": ["Si2–N5"], "free_energy_at_25_C_kJ_per_mol": {"ωB97M-V": -34.6, "PBE0-D3(BJ)": -26.7, "r²SCAN-D4": -36.0, "LC-ωPBE-D3(BJ)": -33.1, "CCSD(T)": -29.4, "ωB97M-V in C-PCM": -38.3}, "energy_without_thermal_terms_by_ωB97M-V_kJ_per_mol": -128.2, "centre": "Si2", "centre's_charge": 1.81, "centre's_neighbours": [{"atoms": "Si2–N5", "group": "NH(Si)(Si), which leaves", "length_ang": 2.64, "bond_order": 0.13, "charge": -1.14, "hydrogen_bonds_accepted": 0}, {"atoms": "Si2–N1", "group": "NH₃", "length_ang": 1.935, "bond_order": 0.48, "charge": -0.76, "hydrogen_bonds_accepted": 0, "angle_from_the_leaving_atom": 85}, {"atoms": "Si2–N3", "group": "NH₃", "length_ang": 1.903, "bond_order": 0.48, "charge": -0.77, "hydrogen_bonds_accepted": 0, "angle_from_the_leaving_atom": 176}, {"atoms": "Si2–O4", "group": "OH", "length_ang": 1.692, "bond_order": 0.68, "charge": -0.91, "hydrogen_bonds_accepted": 0, "angle_from_the_leaving_atom": 82}, {"atoms": "Si2–O9", "group": "OH", "length_ang": 1.7, "bond_order": 0.67, "charge": -0.91, "hydrogen_bonds_accepted": 0, "angle_from_the_leaving_atom": 87}, {"atoms": "Si2–O11", "group": "OH", "length_ang": 1.703, "bond_order": 0.65, "charge": -0.88, "hydrogen_bonds_accepted": 1, "angle_from_the_leaving_atom": 82}], "other_imaginary_modes_counted_as_real_per_cm": ["54i"]}, {"point": "the products' complex", "molecules": "SiH₉N₂O₃⁺ + Si₂H₇N + 2 H₂O", "free_energy_at_25_C_kJ_per_mol": {"ωB97M-V": -95.7, "PBE0-D3(BJ)": -93.8, "r²SCAN-D4": -103.0, "LC-ωPBE-D3(BJ)": -94.6, "CCSD(T)": -97.3, "ωB97M-V in C-PCM": -98.4}, "energy_without_thermal_terms_by_ωB97M-V_kJ_per_mol": -183.5, "centre": "Si2", "centre's_charge": 1.85, "centre's_neighbours": [{"atoms": "Si2–N5", "group": "NH(Si)(Si), which leaves", "length_ang": 3.851, "bond_order": 0, "charge": -1.18, "hydrogen_bonds_accepted": 1}, {"atoms": "Si2–N1", "group": "NH₃", "length_ang": 1.951, "bond_order": 0.45, "charge": -0.76, "hydrogen_bonds_accepted": 0}, {"atoms": "Si2–N3", "group": "NH₃", "length_ang": 1.948, "bond_order": 0.46, "charge": -0.77, "hydrogen_bonds_accepted": 0}, {"atoms": "Si2–O4", "group": "OH", "length_ang": 1.65, "bond_order": 0.73, "charge": -0.92, "hydrogen_bonds_accepted": 1}, {"atoms": "Si2–O9", "group": "OH", "length_ang": 1.662, "bond_order": 0.71, "charge": -0.91, "hydrogen_bonds_accepted": 0}, {"atoms": "Si2–O11", "group": "OH", "length_ang": 1.66, "bond_order": 0.73, "charge": -0.91, "hydrogen_bonds_accepted": 0}]}], "another_path": {"mechanism": "associative: the centre takes a new group, and the bond breaks afterwards", "points": ["the reactants' complex", "saddle 1", "intermediate 1", {"point": "saddle 6", "what": "Between the two ends of its descents, H29 moves from O10 to O9 and H30 moves from O11 to O10.", "unstable_mode_per_cm": "370i", "that_mode_mostly_changes": ["O9–H29", "O10–H29"], "free_energy_at_25_C_kJ_per_mol": {"ωB97M-V": 14.5, "PBE0-D3(BJ)": 3.5, "r²SCAN-D4": -1.6, "LC-ωPBE-D3(BJ)": 8.3, "CCSD(T)": 19.7, "ωB97M-V in C-PCM": 14.0}, "energy_without_thermal_terms_by_ωB97M-V_kJ_per_mol": -68.3, "centre": "Si2", "centre's_charge": 1.76, "centre's_neighbours": [{"atoms": "Si2–N5", "group": "N(Si)(Si), which leaves", "length_ang": 1.758, "bond_order": 0.69, "charge": -1.33, "hydrogen_bonds_accepted": 0}, {"atoms": "Si2–N1", "group": "NH₂", "length_ang": 1.744, "bond_order": 0.76, "charge": -1.0, "hydrogen_bonds_accepted": 1, "angle_from_the_leaving_atom": 118}, {"atoms": "Si2–N3", "group": "NH₃", "length_ang": 2.022, "bond_order": 0.4, "charge": -0.76, "hydrogen_bonds_accepted": 0, "angle_from_the_leaving_atom": 91}, {"atoms": "Si2–O4", "group": "OH", "length_ang": 1.686, "bond_order": 0.7, "charge": -0.87, "hydrogen_bonds_accepted": 1, "angle_from_the_leaving_atom": 119}, {"atoms": "Si2–O11", "group": "OH", "length_ang": 1.779, "bond_order": 0.54, "charge": -0.86, "hydrogen_bonds_accepted": 1, "angle_from_the_leaving_atom": 97}], "other_changing_bonds": [{"atoms": "O9–H29", "length_ang": 1.295, "bond_order": 0.35}, {"atoms": "O10–H29", "length_ang": 1.143, "bond_order": 0.49}, {"atoms": "O10–H30", "length_ang": 1.04, "bond_order": 0.63}, {"atoms": "O11–H30", "length_ang": 1.514, "bond_order": 0.2}]}, {"point": "intermediate 5", "what": "an adduct", "molecules": "Si₃H₁₃N₃O₂ + H₃O⁺ + 2 H₂O", "free_energy_at_25_C_kJ_per_mol": {"ωB97M-V": 11.5, "PBE0-D3(BJ)": 1.1, "r²SCAN-D4": -3.0, "LC-ωPBE-D3(BJ)": 6.3, "CCSD(T)": 15.0, "ωB97M-V in C-PCM": 10.8}, "energy_without_thermal_terms_by_ωB97M-V_kJ_per_mol": -76.9, "centre": "Si2", "centre's_charge": 1.77, "centre's_neighbours": [{"atoms": "Si2–N5", "group": "N(Si)(Si), which leaves", "length_ang": 1.758, "bond_order": 0.7, "charge": -1.33, "hydrogen_bonds_accepted": 0}, {"atoms": "Si2–N1", "group": "NH₂", "length_ang": 1.769, "bond_order": 0.71, "charge": -0.96, "hydrogen_bonds_accepted": 1, "angle_from_the_leaving_atom": 118}, {"atoms": "Si2–N3", "group": "NH₃", "length_ang": 2.035, "bond_order": 0.4, "charge": -0.76, "hydrogen_bonds_accepted": 0, "angle_from_the_leaving_atom": 90}, {"atoms": "Si2–O4", "group": "OH", "length_ang": 1.686, "bond_order": 0.7, "charge": -0.87, "hydrogen_bonds_accepted": 1, "angle_from_the_leaving_atom": 121}, {"atoms": "Si2–O11", "group": "OH", "length_ang": 1.751, "bond_order": 0.58, "charge": -0.89, "hydrogen_bonds_accepted": 1, "angle_from_the_leaving_atom": 98}]}, {"point": "saddle 7", "what": "Between the two ends of its descents, H31 moves from O8 to N5.", "unstable_mode_per_cm": "649i", "that_mode_mostly_changes": ["N5–H31", "O8–H31"], "free_energy_at_25_C_kJ_per_mol": {"ωB97M-V": 20.1, "PBE0-D3(BJ)": 13.3, "r²SCAN-D4": 7.5, "LC-ωPBE-D3(BJ)": 14.6, "CCSD(T)": 24.2, "ωB97M-V in C-PCM": 19.9}, "energy_without_thermal_terms_by_ωB97M-V_kJ_per_mol": -55.1, "centre": "Si2", "centre's_charge": 1.76, "centre's_neighbours": [{"atoms": "Si2–N5", "group": "N(Si)(Si), which leaves", "length_ang": 1.887, "bond_order": 0.54, "charge": -1.24, "hydrogen_bonds_accepted": 1}, {"atoms": "Si2–N1", "group": "NH₂", "length_ang": 1.74, "bond_order": 0.77, "charge": -1.0, "hydrogen_bonds_accepted": 1, "angle_from_the_leaving_atom": 95}, {"atoms": "Si2–N3", "group": "NH₃", "length_ang": 2.051, "bond_order": 0.4, "charge": -0.77, "hydrogen_bonds_accepted": 0, "angle_from_the_leaving_atom": 177}, {"atoms": "Si2–O4", "group": "OH", "length_ang": 1.67, "bond_order": 0.7, "charge": -0.89, "hydrogen_bonds_accepted": 0, "angle_from_the_leaving_atom": 89}, {"atoms": "Si2–O9", "group": "OH", "length_ang": 1.672, "bond_order": 0.71, "charge": -0.89, "hydrogen_bonds_accepted": 0, "angle_from_the_leaving_atom": 91}], "other_changing_bonds": [{"atoms": "N5–H31", "length_ang": 1.416, "bond_order": 0.33}, {"atoms": "O8–H31", "length_ang": 1.144, "bond_order": 0.5}]}, {"point": "intermediate 6", "what": "an adduct", "molecules": "Si₃H₁₄N₃O₂⁺ + 3 H₂O", "free_energy_at_25_C_kJ_per_mol": {"ωB97M-V": -13.0, "PBE0-D3(BJ)": -12.4, "r²SCAN-D4": -15.4, "LC-ωPBE-D3(BJ)": -14.1, "CCSD(T)": -11.7, "ωB97M-V in C-PCM": -17.7}, "energy_without_thermal_terms_by_ωB97M-V_kJ_per_mol": -100.4, "centre": "Si2", "centre's_charge": 1.78, "centre's_neighbours": [{"atoms": "Si2–N5", "group": "NH(Si)(Si), which leaves", "length_ang": 1.992, "bond_order": 0.43, "charge": -1.1, "hydrogen_bonds_accepted": 0}, {"atoms": "Si2–N1", "group": "NH₃", "length_ang": 1.984, "bond_order": 0.44, "charge": -0.76, "hydrogen_bonds_accepted": 0, "angle_from_the_leaving_atom": 179}, {"atoms": "Si2–N3", "group": "NH₂", "length_ang": 1.733, "bond_order": 0.78, "charge": -1.01, "hydrogen_bonds_accepted": 1, "angle_from_the_leaving_atom": 92}, {"atoms": "Si2–O4", "group": "OH", "length_ang": 1.649, "bond_order": 0.72, "charge": -0.92, "hydrogen_bonds_accepted": 0, "angle_from_the_leaving_atom": 89}, {"atoms": "Si2–O9", "group": "OH", "length_ang": 1.661, "bond_order": 0.72, "charge": -0.89, "hydrogen_bonds_accepted": 0, "angle_from_the_leaving_atom": 87}]}, {"point": "saddle 8", "what": "Between the two ends of its descents, Si2–N5 breaks.", "unstable_mode_per_cm": "168i", "that_mode_mostly_changes": ["Si2–N5"], "free_energy_at_25_C_kJ_per_mol": {"ωB97M-V": -10.9, "PBE0-D3(BJ)": -6.1, "r²SCAN-D4": -10.2, "LC-ωPBE-D3(BJ)": -6.8, "CCSD(T)": -7.6, "ωB97M-V in C-PCM": -14.6}, "energy_without_thermal_terms_by_ωB97M-V_kJ_per_mol": -91.2, "centre": "Si2", "centre's_charge": 1.81, "centre's_neighbours": [{"atoms": "Si2–N5", "group": "NH(Si)(Si), which leaves", "length_ang": 2.402, "bond_order": 0.21, "charge": -1.13, "hydrogen_bonds_accepted": 0}, {"atoms": "Si2–N1", "group": "NH₂", "length_ang": 1.692, "bond_order": 0.87, "charge": -1.04, "hydrogen_bonds_accepted": 0, "angle_from_the_leaving_atom": 84}, {"atoms": "Si2–N3", "group": "NH₃", "length_ang": 1.904, "bond_order": 0.5, "charge": -0.77, "hydrogen_bonds_accepted": 0, "angle_from_the_leaving_atom": 177}, {"atoms": "Si2–O4", "group": "OH", "length_ang": 1.64, "bond_order": 0.74, "charge": -0.92, "hydrogen_bonds_accepted": 0, "angle_from_the_leaving_atom": 86}, {"atoms": "Si2–O9", "group": "OH", "length_ang": 1.635, "bond_order": 0.76, "charge": -0.92, "hydrogen_bonds_accepted": 0, "angle_from_the_leaving_atom": 81}]}, "the products' complex"]}, "net_reaction": {"about": "That bond's reaction with the neutral reagent, between separate molecules in the continuum with no explicit water, each at 1 mol/L but for water, which is pure. Against eight measured equilibria, ωB97M-V's net reactions are 28 kJ/mol (109%) too favourable for the four in which HF replaces a borate's OH, and 6 (47%) off on average for the rest.", "smiles": "N[Si](N)(O)N([SiH3])[SiH3] + O >> N[Si](N)(O)O + [SiH3]N[SiH3]", "free_energy_at_25_C_kJ_per_mol": {"ωB97M-V": -39.5, "PBE0-D3(BJ)": -36.3, "r²SCAN-D4": -42.3, "LC-ωPBE-D3(BJ)": -33.7, "CCSD(T)": -39.2, "ωB97M-V in C-PCM": -41.5}, "energy_without_thermal_terms_by_ωB97M-V_kJ_per_mol": -18.7}, "other_saddles_or_held_points": {"about": "These are the structures' own B3LYP-D4 energies, with no thermal terms, above the reactants' complex. None is on the paths above.", "list": [{"between": ["intermediate 6", "intermediate 2"], "is_a_saddle": true, "energy_kJ_per_mol": 51.6, "changing_bonds_ang": ["N–H 1.49", "O–H 1.06", "O–H 1.10", "O–H 1.46"]}]}, "starts_in_the_search": 10421, "series": ["Si–N(SiH₃)₂, with NH₂ or OH on the centre, in which what changes is the number of OH groups on the centre", "Si(NH₂)₂(OH)–N(SiH₃)₂ with each etchant"], "structures_ang": {"the separate cluster": ["N 1.987 1.061 -0.650", "Si 0.442 0.920 0.064", "N -0.591 1.899 -0.873", "O 0.625 1.279 1.675", "N -0.298 -0.651 0.162", "Si -0.706 -1.479 -1.315", "Si -0.677 -1.384 1.695", "H 2.804 0.683 -0.176", "H 2.095 1.005 -1.660", "H -1.601 1.843 -0.770", "H -0.300 2.818 -1.198", "H 1.101 2.090 1.905", "H -0.417 -2.929 -1.187", "H 0.102 -0.922 -2.426", "H -2.144 -1.333 -1.663", "H 0.535 -1.674 2.501", "H -1.361 -2.672 1.405", "H -1.596 -0.552 2.509"], "the reactants' complex": ["N 0.062 -1.295 -0.437", "Si -1.158 -0.064 0.144", "N -2.583 -0.587 -0.595", "O -0.487 1.367 -0.217", "N -1.298 -0.121 1.846", "Si -0.523 1.116 2.821", "Si -2.230 -1.417 2.573", "O 0.799 1.662 -2.519", "O 0.172 -0.922 -3.241", "O 3.298 1.197 -1.647", "O 2.632 -0.428 0.505", "H -0.163 -2.255 -0.150", "H 1.018 -1.077 -0.083", "H -2.592 -0.941 -1.550", "H -3.483 -0.183 -0.343", "H -0.049 1.537 -1.098", "H -0.760 0.773 4.243", "H 0.938 1.155 2.569", "H -1.089 2.458 2.552", "H -1.978 -2.676 1.833", "H -1.801 -1.577 3.981", "H -3.686 -1.130 2.545", "H 0.720 2.471 -3.046", "H 1.757 1.586 -2.253", "H 0.351 0.044 -3.157", "H -0.698 -0.984 -3.664", "H 0.118 -1.290 -1.486", "H 3.126 0.650 -0.845", "H 3.787 1.971 -1.327", "H 3.295 -1.105 0.715", "H 2.506 0.065 1.332"], "saddle 1": ["N -0.830 -0.811 0.827", "Si 0.056 0.488 0.156", "N -1.335 1.706 0.031", "O 0.414 0.542 -1.438", "N 1.225 1.244 1.153", "Si 2.396 2.324 0.422", "Si 1.251 0.853 2.860", "O -3.176 0.514 -1.779", "O 0.477 -3.261 -1.684", "O -2.035 -2.034 -1.436", "O 1.749 -1.398 -0.129", "H -0.329 -1.611 1.207", "H -1.639 -0.589 1.409", "H -1.019 2.613 -0.334", "H -1.789 1.901 0.932", "H 1.151 -0.007 -1.743", "H 3.088 3.066 1.499", "H 3.399 1.580 -0.378", "H 1.700 3.279 -0.475", "H 1.690 -0.547 3.087", "H 2.194 1.772 3.535", "H -0.105 1.013 3.440", "H -2.074 1.356 -0.627", "H -3.057 0.843 -2.683", "H -2.841 -0.412 -1.798", "H 0.802 -3.243 -2.597", "H -0.433 -2.888 -1.726", "H -1.685 -1.672 -0.581", "H -2.711 -2.683 -1.186", "H 1.356 -2.147 -0.644", "H 2.108 -1.790 0.681"], "intermediate 1": ["N -0.011 -1.663 -0.334", "Si 0.382 0.000 -0.566", "N 0.633 -0.333 -2.491", "O 1.931 0.603 -0.605", "N -0.906 1.154 -0.818", "Si -0.547 2.856 -0.760", "Si -2.507 0.561 -1.156", "O 2.449 -2.850 0.594", "O -1.855 0.645 2.654", "O 2.010 -1.178 2.702", "O 0.362 0.273 1.301", "H -0.497 -1.940 0.517", "H -0.309 -2.244 -1.115", "H 1.398 -0.990 -2.679", "H 0.874 0.536 -2.978", "H 2.281 0.953 0.227", "H 0.199 3.301 -1.967", "H 0.284 3.180 0.425", "H -1.817 3.615 -0.686", "H -2.467 -0.448 -2.246", "H -3.126 -0.090 0.028", "H -3.361 1.695 -1.578", "H 2.309 -3.795 0.757", "H -2.083 1.589 2.679", "H 1.610 -2.530 0.179", "H -2.625 0.218 2.244", "H -0.198 -0.707 -2.960", "H 2.818 -0.697 2.941", "H 2.288 -1.846 2.024", "H 0.990 -0.269 1.885", "H -0.512 0.401 1.782"], "saddle 2": ["N -1.035 0.750 1.203", "Si -0.148 0.239 -0.206", "N 0.994 1.892 0.066", "O 1.342 -0.555 -0.105", "N -0.529 0.743 -1.845", "Si 0.653 0.554 -3.104", "Si -2.149 1.195 -2.283", "O -0.012 -0.907 3.211", "O 2.546 -0.523 2.419", "O -0.881 -2.725 1.852", "O -1.093 -1.268 -0.221", "H -1.986 0.395 1.287", "H -1.014 1.725 1.497", "H 0.456 2.755 -0.058", "H 1.770 1.938 -0.599", "H 1.274 -1.516 -0.207", "H 1.013 -0.870 -3.331", "H 0.070 1.095 -4.358", "H 1.903 1.293 -2.790", "H -2.814 0.162 -3.124", "H -2.952 1.386 -1.053", "H -2.146 2.460 -3.061", "H 0.973 -0.847 3.072", "H 3.178 -1.255 2.489", "H -0.372 -0.188 2.609", "H 2.258 -0.517 1.478", "H 1.417 1.935 0.999", "H -0.229 -3.433 1.706", "H -0.432 -1.949 2.558", "H -0.988 -2.209 0.954", "H -1.067 -1.758 -1.055"], "intermediate 2": ["N -1.083 -0.532 0.062", "Si 0.718 0.279 -0.226", "N 2.482 1.125 -0.412", "O 0.084 1.798 -0.181", "N 0.842 -0.480 -1.803", "Si 0.256 0.391 -3.189", "Si 1.541 -2.068 -1.905", "O -2.108 0.412 2.963", "O 1.340 -0.553 1.051", "O -0.273 -1.754 2.880", "O -2.350 2.346 0.880", "H -1.742 -0.248 -0.669", "H -1.518 -0.280 0.957", "H 3.233 0.438 -0.533", "H 2.529 1.758 -1.215", "H -2.980 0.101 3.256", "H -1.184 0.726 -3.038", "H 0.993 1.669 -3.373", "H 0.434 -0.444 -4.399", "H 1.506 -2.525 -3.313", "H 0.789 -3.034 -1.062", "H 2.950 -2.069 -1.432", "H 0.197 -1.893 3.717", "H -1.793 0.973 3.690", "H 2.725 1.681 0.414", "H -1.047 -1.555 0.032", "H -3.128 2.143 0.338", "H 0.754 -1.041 1.683", "H -0.929 -1.047 3.066", "H -0.843 1.962 0.127", "H -2.395 1.718 1.634"], "saddle 3": ["N 0.527 0.550 1.362", "Si 0.031 -0.619 -0.108", "N -0.017 -1.722 -1.698", "O 0.740 -1.954 0.653", "N -1.663 -0.814 0.350", "Si -2.831 0.304 -0.283", "Si -2.091 -2.121 1.408", "O 0.787 3.346 -0.587", "O -0.073 0.794 -1.054", "O 3.244 2.161 -0.269", "O 2.329 -0.348 -0.814", "H 1.507 0.848 1.329", "H 0.378 0.116 2.279", "H 0.886 -1.724 -2.184", "H -0.725 -1.428 -2.378", "H 1.242 -1.825 1.468", "H -4.178 -0.098 0.196", "H -2.869 0.306 -1.768", "H -2.593 1.699 0.173", "H -1.367 -2.058 2.705", "H -3.543 -2.036 1.703", "H -1.835 -3.456 0.807", "H 0.362 3.689 0.214", "H 0.380 2.457 -0.734", "H -0.223 -2.697 -1.458", "H -0.033 1.409 1.355", "H 2.916 -0.976 -0.367", "H 0.039 0.723 -2.011", "H 2.405 2.684 -0.303", "H 3.557 2.241 0.645", "H 2.712 0.550 -0.633"], "intermediate 3": ["N 1.162 -1.879 -0.894", "Si 0.570 -0.148 -0.230", "N -0.065 1.651 0.195", "O 2.162 0.411 -0.545", "N 0.846 -0.575 1.494", "Si 2.378 -0.200 2.202", "Si -0.417 -1.373 2.368", "O -2.052 1.450 -2.797", "O -1.081 -0.659 -0.246", "O -3.279 0.923 -0.419", "O 0.218 0.292 -2.176", "H 0.649 -2.659 -0.474", "H 2.151 -2.025 -0.673", "H -0.886 1.612 0.807", "H -0.341 2.207 -0.620", "H 2.307 1.358 -0.666", "H 2.712 1.248 2.135", "H 2.334 -0.557 3.646", "H 3.514 -0.959 1.614", "H -1.638 -0.543 2.544", "H 0.082 -1.688 3.734", "H -0.825 -2.668 1.761", "H -0.649 0.744 -2.435", "H -1.955 2.407 -2.924", "H 0.640 2.197 0.699", "H 1.072 -1.974 -1.910", "H -2.606 1.346 -1.982", "H -1.321 -1.360 -0.867", "H -4.081 0.380 -0.459", "H -2.538 0.288 -0.253", "H 0.939 0.754 -2.632"], "saddle 4": ["N -1.437 1.077 -0.600", "Si -0.832 -0.599 0.261", "N -2.612 -1.345 -0.361", "O -1.650 0.033 1.666", "N 0.813 0.211 0.772", "Si 2.201 -0.858 0.801", "Si 0.697 1.261 2.171", "O 0.967 0.444 -3.001", "O -0.248 -1.071 -1.337", "O 1.724 1.819 -1.169", "O -0.453 -2.168 0.898", "H -2.432 1.249 -0.430", "H -0.953 1.905 -0.242", "H -2.540 -2.364 -0.411", "H -3.375 -1.134 0.289", "H -1.771 -0.595 2.390", "H 2.256 -1.732 -0.390", "H 2.257 -1.702 2.024", "H 3.437 -0.029 0.803", "H 0.354 0.596 3.451", "H 2.060 1.838 2.375", "H -0.206 2.409 1.916", "H 1.707 -0.019 -3.427", "H 0.484 -0.240 -2.408", "H -2.910 -1.033 -1.290", "H -1.303 1.079 -1.615", "H 1.273 2.681 -1.161", "H 0.114 -1.967 -1.341", "H 1.345 1.253 -0.379", "H 1.402 1.223 -2.115", "H -0.372 -2.223 1.859"], "intermediate 4": ["N 0.555 1.741 0.273", "Si -0.342 0.487 -0.934", "N -0.035 1.789 -2.386", "O -1.802 1.323 -0.525", "N -0.649 -0.740 0.645", "Si -0.705 -2.475 0.162", "Si -2.047 -0.230 1.666", "O 3.237 -0.830 0.517", "O -1.030 -0.665 -2.013", "O 1.519 -0.106 2.479", "O 1.242 -0.181 -1.173", "H 0.876 1.320 1.155", "H 1.397 2.137 -0.157", "H -0.122 2.770 -2.102", "H 0.887 1.682 -2.820", "H -2.578 1.128 -1.066", "H -2.057 -2.780 -0.346", "H -0.481 -3.246 1.410", "H 0.359 -2.810 -0.797", "H -3.317 -0.383 0.935", "H -1.810 1.118 2.212", "H -2.061 -1.191 2.801", "H 2.538 -0.559 -0.136", "H 3.977 -0.222 0.369", "H -0.725 1.647 -3.129", "H -0.051 2.527 0.526", "H 2.266 -0.424 1.912", "H -1.982 -0.624 -2.168", "H 0.176 -0.654 1.277", "H 1.512 -0.673 3.263", "H 1.255 -0.873 -1.848"], "saddle 5": ["N 0.565 1.681 0.214", "Si -0.288 0.600 -1.145", "N 0.084 1.929 -2.456", "O -1.734 1.269 -0.576", "N -0.727 -1.122 0.808", "Si -0.997 -2.679 0.046", "Si -1.898 -0.446 1.928", "O 3.130 -0.797 0.648", "O -0.976 -0.545 -2.196", "O 1.475 0.186 2.585", "O 1.206 -0.217 -1.202", "H 0.766 1.172 1.095", "H 1.476 2.032 -0.099", "H -0.139 2.883 -2.149", "H 1.067 1.932 -2.752", "H -2.556 0.890 -0.913", "H -2.313 -2.657 -0.627", "H -1.027 -3.765 1.065", "H 0.098 -2.981 -0.900", "H -3.230 -0.490 1.284", "H -1.530 0.934 2.306", "H -1.967 -1.257 3.175", "H 2.475 -0.559 -0.054", "H 3.930 -0.296 0.432", "H -0.471 1.762 -3.303", "H -0.002 2.495 0.469", "H 2.214 -0.151 2.021", "H -1.921 -0.485 -2.389", "H 0.209 -1.087 1.225", "H 1.890 0.759 3.247", "H 1.190 -0.990 -1.784"], "the products' complex": ["N 1.654 1.341 2.191", "Si 0.361 -0.099 1.942", "N -0.901 -1.561 1.686", "O -0.529 0.952 1.031", "N 0.450 0.528 -1.857", "Si 2.015 -0.202 -2.082", "Si -0.364 1.568 -2.990", "O -1.433 -1.602 -1.255", "O 1.483 -1.072 1.196", "O -2.952 0.337 -0.022", "O 0.200 -0.126 3.594", "H 2.030 1.692 1.304", "H 2.456 1.073 2.771", "H -1.831 -1.374 2.077", "H -1.043 -1.761 0.682", "H -1.440 0.719 0.716", "H 1.978 -1.665 -1.840", "H 3.027 0.396 -1.175", "H 2.414 0.037 -3.491", "H -0.263 0.956 -4.337", "H -1.786 1.688 -2.590", "H 0.217 2.936 -3.056", "H -1.624 -2.235 -1.963", "H 0.218 0.747 -0.878", "H -0.570 -2.430 2.116", "H 1.217 2.144 2.656", "H -3.596 -0.045 0.593", "H 2.407 -0.789 1.149", "H -2.619 -0.424 -0.551", "H -0.764 -0.978 -1.620", "H -0.413 -0.753 4.004"], "saddle 6": ["N -0.723 -1.348 -0.416", "Si -0.047 0.243 -0.182", "N -1.922 0.880 0.224", "O 0.259 0.872 1.351", "N 0.042 1.313 -1.574", "Si -0.760 0.859 -3.046", "Si 1.164 2.640 -1.595", "O -0.718 -0.498 3.563", "O -0.080 -2.607 2.008", "O 2.236 -2.104 1.472", "O 1.631 -0.342 -0.263", "H -0.166 -2.010 -0.955", "H -1.709 -1.471 -0.642", "H -2.590 0.740 -0.540", "H -2.323 0.425 1.051", "H 1.198 0.864 1.592", "H -0.184 -0.371 -3.649", "H -2.205 0.610 -2.812", "H -0.604 1.971 -4.018", "H 2.378 2.347 -2.404", "H 1.592 2.946 -0.211", "H 0.524 3.844 -2.183", "H -0.463 -2.238 1.158", "H -1.667 -0.356 3.703", "H -0.470 0.106 2.826", "H -0.357 -1.939 2.695", "H -1.913 1.884 0.420", "H 2.683 -2.867 1.067", "H 1.181 -2.413 1.786", "H 2.077 -1.399 0.726", "H 1.936 -0.581 -1.150"], "intermediate 5": ["N -0.645 -1.362 -0.370", "Si 0.005 0.272 -0.174", "N -1.898 0.854 0.252", "O 0.281 0.893 1.369", "N 0.018 1.327 -1.579", "Si -0.855 0.895 -3.018", "Si 1.191 2.612 -1.652", "O -0.763 -0.582 3.481", "O -0.166 -2.558 1.909", "O 2.351 -2.136 1.576", "O 1.672 -0.255 -0.267", "H -0.086 -1.969 -0.973", "H -1.627 -1.483 -0.620", "H -2.575 0.695 -0.500", "H -2.274 0.393 1.087", "H 1.218 0.884 1.618", "H -0.322 -0.341 -3.648", "H -2.290 0.657 -2.717", "H -0.731 2.007 -3.991", "H 2.405 2.240 -2.427", "H 1.609 2.975 -0.278", "H 0.591 3.801 -2.308", "H -0.442 -2.109 0.982", "H -1.710 -0.431 3.625", "H -0.484 0.091 2.816", "H -0.453 -1.882 2.616", "H -1.911 1.859 0.444", "H 2.851 -2.858 1.165", "H 0.857 -2.513 1.875", "H 2.212 -1.459 0.858", "H 1.970 -0.517 -1.150"], "saddle 7": ["N -0.291 1.525 -0.436", "Si 1.105 0.771 0.278", "N 2.135 2.472 -0.224", "O 2.137 -0.091 -0.713", "N 0.230 -0.841 0.719", "Si -0.813 -0.769 2.148", "Si 1.309 -2.250 0.747", "O -1.268 -1.525 -1.239", "O 1.535 1.020 1.874", "O -3.749 -1.010 -0.539", "O -0.549 0.314 -2.970", "H -1.213 1.190 -0.164", "H -0.327 2.540 -0.513", "H 3.129 2.421 0.024", "H 2.100 2.663 -1.231", "H 2.899 0.332 -1.131", "H -1.853 -1.820 2.020", "H -1.479 0.551 2.213", "H -0.056 -1.017 3.397", "H 1.500 -2.819 -0.602", "H 2.608 -1.967 1.396", "H 0.615 -3.277 1.574", "H -2.227 -1.341 -0.984", "H -1.054 -0.915 -2.014", "H 1.770 3.313 0.237", "H -0.418 0.907 -2.180", "H -4.050 -1.614 0.160", "H 1.963 1.847 2.133", "H -3.800 -0.127 -0.139", "H -1.275 0.711 -3.475", "H -0.609 -1.192 -0.367"], "intermediate 6": ["N 0.782 -0.203 2.643", "Si 0.763 -0.233 0.659", "N -0.560 -1.351 0.712", "O 0.474 1.389 0.605", "N 0.785 -0.261 -1.332", "Si 1.647 -1.675 -2.047", "Si 1.336 1.323 -2.019", "O -1.994 -0.131 -2.128", "O 2.360 -0.685 0.591", "O -1.685 2.333 1.913", "O -2.863 0.272 0.520", "H 1.003 -1.106 3.080", "H 1.471 0.468 2.998", "H -0.691 -1.919 1.548", "H -2.113 -0.359 0.693", "H -2.440 0.100 -1.283", "H 1.437 -2.859 -1.193", "H 1.057 -1.905 -3.385", "H 3.075 -1.327 -2.180", "H 0.214 2.276 -2.041", "H 1.739 1.020 -3.417", "H 2.516 1.805 -1.283", "H -0.220 -0.306 -1.623", "H -2.148 0.628 -2.711", "H -0.786 -1.918 -0.103", "H -0.122 0.092 3.028", "H -1.713 2.172 2.868", "H 2.850 -0.875 1.403", "H -0.246 1.786 1.161", "H -2.262 1.638 1.514", "H -3.667 -0.185 0.809"], "saddle 8": ["N 1.805 -1.331 -1.513", "Si 0.690 -0.341 -0.714", "N 1.512 1.287 -1.261", "O -0.756 -0.104 -1.451", "N -0.234 -2.423 0.051", "Si 0.641 -2.947 1.502", "Si -1.992 -2.226 0.198", "O 1.345 2.354 1.899", "O 0.714 -0.063 0.897", "O -0.120 3.431 -0.139", "O -2.366 1.869 -0.449", "H 2.576 -0.940 -2.049", "H 1.802 -2.344 -1.541", "H 1.584 1.352 -2.282", "H 2.463 1.402 -0.893", "H -0.051 -3.070 -0.725", "H 0.506 -4.420 1.641", "H 2.077 -2.616 1.403", "H 0.009 -2.302 2.673", "H -2.293 -0.944 0.865", "H -2.532 -3.320 1.049", "H -2.610 -2.320 -1.139", "H 0.791 2.891 1.284", "H 0.987 0.817 1.272", "H 0.953 2.480 2.776", "H -0.231 4.355 -0.407", "H 0.974 2.120 -0.952", "H -2.803 1.580 0.369", "H -1.004 3.004 -0.231", "H -1.352 0.604 -1.104", "H -3.085 2.165 -1.030"]}, "run_times": ["search by a learned potential (OrbMol-v2) plus a model of solvation (31 atoms): 783 s on 32 vCPUs (AMD EPYC).", "convergence of saddles, with the descents to their ends, by B3LYP-D4 in C-PCM water, in PySCF, 9 runs (31 atoms): 423 to 1,366 s each on 8 vCPUs (AMD EPYC, Intel Xeon).", "relaxation of the lowest candidates by B3LYP-D4 in C-PCM water, in PySCF, 10 runs (18 to 31 atoms): 42 to 865 s each on 8 vCPUs (AMD EPYC, Intel Xeon).", "vibrations by B3LYP-D4 in C-PCM water, in PySCF, 16 runs (31 atoms): 609 to 1,178 s each on 32 vCPUs (AMD EPYC, Intel Xeon).", "search by a learned potential (OrbMol-v2) plus a model of solvation, 3 runs (11 to 18 atoms): 59 to 310 s each on 16 vCPUs (AMD EPYC, Intel Xeon).", "vibrations by B3LYP-D4 in C-PCM water, in PySCF (18 atoms): 368 s on 16 vCPUs (AMD EPYC).", "relaxation of the lowest candidates by B3LYP-D4 in C-PCM water, in PySCF, 4 runs (3 to 13 atoms): 17 to 113 s each on 4 vCPUs (AMD EPYC).", "vibrations by B3LYP-D4 in C-PCM water, in PySCF, 4 runs (3 to 13 atoms): 7 to 155 s each on 4 vCPUs (AMD EPYC, Intel Xeon).", "search by a learned potential (OrbMol-v2) plus a model of solvation, 2 runs (3 to 10 atoms): 10 to 133 s each on 4 vCPUs (AMD EPYC).", "def2-TZVPD single points in PySCF, in four functionals in SMD water, and in ωB97M-V also in C-PCM and a vacuum, 21 runs (3 to 31 atoms): 18 to 1,513 s each on 4 vCPUs (AMD EPYC)."]}